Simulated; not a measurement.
{"formula": "Ba4Ir2O9", "space_group": "P-3m1", "property": "orbital make-up of the electronic states", "method": {"name": "r²SCAN, with Löwdin's projections of the states", "program": "our DFT code", "known_error": "In our tests on 61 crystals, our DFT code and VASP agreed within 0.05 eV on a centre and 1 point on a share nine times in ten, but another choice of orbitals often changes a share by 10 to 60% of itself, and typically moves a centre by 0.1 eV, or by 0.3 for an early metal's d and 0.7 for a metal's p."}, "notes": ["Our DFT code projects the states on free atoms' orbitals, made orthogonal by Löwdin's method, and our own script averages over energy, so counts and shares are approximate.", "A shell's centre is the mean energy of the middle 80% of its filled states, over all its element's atoms, and its marks are the means around their 10% and 90% points. Its count includes its share of the bonds, so a formally empty shell has one too.", "What a shell has below the lowest energy that is counted, as in the 2s bands of N, O and F, is left out, so its count can be short.", "Energies are from the Fermi level, and states are counted down to −12 eV, or −17 for Ba 5p. A shell may have gaps between its marks, so its centre is a mean and needn't be a level. Weight in a distant band can pull a mark far out, and the centre too.", "Densities of states are of both spins, and are converged to about 5%, except beside narrow peaks and in dips. Those at the Fermi level are averaged over about 0.1 eV, so beside a steep edge they take in its tail.", "The rest of the states lies in shells that aren't named, such as most elements' outer s, or in no orbital, as between the atoms. Most metals' empty p shells aren't projected on, so their neighbours' counts and shares take in part of that weight.", "The empty d shell of Ba is projected on for the shares, and not for the counts.", "The d shell of Ba is wide enough to take in part of the neighbours' states, so its weight at the Fermi level can be too high.", "These states are calculated without spin–orbit coupling, which would split Ba 5p and Ir 5d.", "The remaining notes are on the crystal's structure and ground state.", "Without a U, r²SCAN can turn an insulating oxide or halide with moments into a metal.", "The magnetic orders were compared without spin–orbit coupling, which is strong on Ir, and can change which is lowest.", "r²SCAN can give a metal moments that are too large, or that the real one lacks, and can choose the wrong order."], "caution": "The crystal's structure or ground state is in some doubt; see the notes after the results.", "values": {"filled_shells": {"Ba 5p": {"electrons_per_atom": 5.9, "centre_eV": -12.23, "lower_mark_eV": -12.8, "upper_mark_eV": -10.7}, "Ir 5d": {"electrons_per_atom": 6.3, "centre_eV": -4.68, "lower_mark_eV": -7.2, "upper_mark_eV": -0.6}, "O 2p": {"electrons_per_atom": 5.0, "centre_eV": -3.55, "lower_mark_eV": -6.6, "upper_mark_eV": -1.5}}, "states_at_the_fermi_level_per_eV_per_atom": 0.17, "mean_states_per_eV_per_atom_in_ranges_from_the_fermi_level": {"−1.5 to 0 eV": 0.33, "−0.3 to 0 eV": 0.17, "0 to 0.3 eV": 0.25, "0 to 1.5 eV": 0.18}, "shares_at_the_fermi_level_percent": {"Ir 5d": 50, "O 2p": 42, "Ba 5d": 5, "the rest": 3}, "states_at_the_fermi_level_per_eV_per_atom_of_its_element": {"Ba 5d": 0.032, "Ir 5d": 0.65, "O 2p": 0.12}}, "structure": {"cell": {"a": 5.855, "c": 8.04}, "sites": [["Ba", "1a", 0, 0, 0], ["Ba", "1b", 0, 0, 0.5], ["Ba", "2d", "1/3", "2/3", 0.2744], ["Ir", "2d", "1/3", "2/3", 0.8539], ["O", "3e", 0.5, 0, 0], ["O", "6i", 0.1791, 0.8209, 0.7198]], "relaxed_in": "r²SCAN", "starting_structure": "a calculated one, made by putting other elements into a structure from the Materials Project or the Crystallography Open Database and relaxing it with the learned potential PET-OMat"}, "ground_state": {"method": "r²SCAN", "program": "our DFT code", "energy_above_hull_meV_per_atom": 24, "magnetic_order": "ferromagnetic", "kind_of_order_is_decided_in_this_method": false}, "notes_on_the_results": {"notes": ["Within 1.5 eV of the Fermi level the density of states, per eV and atom and averaged over about 0.1 eV, is highest (0.75) at −0.65 eV. It stays above half of that from −0.88 to −0.38 eV. Within 1.5 eV of the Fermi level it is lowest (0.000) at +1.40 eV.", "The remaining notes are on the crystal's structure and ground state.", "The magnetic order is undecided, since the lowest states are too close to rank with confidence.", "The Ir ions lie on a symmetry axis and, by a rough count from the net moment, may have their d level partly filled, and no run started from a Jahn–Teller distortion that alternates from ion to ion. So r²SCAN could have missed a gap that needs such a distortion, or an order of the orbitals or charges.", "Spin–orbit coupling takes the ground state's density of states at the Fermi level from 0.17 to 0.21 per eV per atom.", "By the formula's charges, its Ir has four 5d electrons, and in an octahedron spin–orbit coupling usually leaves such an ion with no moment (J = 0). So the real crystal may well have no moments on Ir, and no order of them. In our tests K₂OsBr₆ and Ba₂YIrO₆ kept their moments even with the coupling, though both are really non-magnetic (Warzanowski et al., doi:10.1103/PhysRevB.108.125120, 2023; and Hammerath et al., arXiv:1707.06027, 2017)."]}, "run_times": {"this_property": ["Our DFT code, r²SCAN single point with density of states, 2 runs (15 atoms, 245 k-points, 1,352-point k-mesh for the density of states, spin-polarised): 39 to 41 s each on 16 vCPUs (AMD EPYC).", "Of these, the runs added for the analysis of the shells used 10 vCPU-minutes.", "Of these, the runs added for the analysis of the Fermi level used 11 vCPU-minutes."]}}